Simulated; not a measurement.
{"formula": "CaCO3", "space_group": "Pnma", "property": "relaxed structure and ground state", "method": {"name": "PBEsol", "program": "dft", "in_general": "The crystal is relaxed with density functional theory in a plane-wave PAW code, using PBEsol, a GGA functional, with spin. DFT starts from a learned potential's guess (PET-MAD or PET-OMat) where that lies near the starting structure, and from the starting structure too where the guess goes far. A few collinear magnetic orders are tried wherever a moment survives, and the relaxation keeps the starting symmetry unless such an order lowers it. All this is at 0 K, for perfectly ordered crystals, without zero-point energy, spin–orbit coupling, a Hubbard U or long-range dispersion forces."}, "structure": {"cell": {"a": 5.663, "b": 4.941, "c": 7.925}, "sites": [["Ca", "4c", 0.2405, 0.25, 0.0847], ["C", "4c", 0.0864, 0.25, 0.7379], ["O", "4c", 0.0968, 0.25, 0.5762], ["O", "8d", 0.0887, 0.0244, 0.8202]], "relaxed_in": "PBEsol", "starting_structure": "a measured one from the Crystallography Open Database", "before_relaxation": {"space_group": "Pnma", "cell": {"a": 5.743, "b": 4.962, "c": 7.969}, "sites": [["Ca", "4c", 0.2401, 0.25, 0.085], ["C", "4c", 0.0824, 0.25, 0.7381], ["O", "4c", 0.0945, 0.25, 0.5776], ["O", "8d", 0.0873, 0.025, 0.8199]]}}, "values": {"volume_Å3_per_atom": 11.09, "density_g_per_cm3": 3.0, "formation_energy_eV_per_atom": -2.339, "band_gap_eV": 4.14, "least_direct_gap_eV": 4.14, "magnetic_order": "none"}, "measured": ["Measured at an unlisted temperature: a = 5.743 Å, b = 4.962 Å and c = 7.969 Å (Caspi et al., Acta Crystallographica B, 2005; COD 2100187). The relaxed volume is 2.4% smaller. In the measured cell, the relaxed fractional coordinates put every atom within 0.03 Å of its measured place."], "notes_on_the_results": {"notes": ["Relaxed CaCO₃: space group Pnma, 20 atoms in the primitive cell, 11.09 Å³ per atom, 3.00 g/cm³", "Neighbours: Ca has 9 O at 2.39 to 2.64 Å. C has 3 O (1 at 1.28 and 2 at 1.29 Å). O1 has 1 C at 1.28 Å and 3 Ca (1 at 2.39 and 2 at 2.64 Å). O2 has 1 C at 1.29 Å and 3 Ca (1 at 2.42, 1 at 2.50 and 1 at 2.53 Å). The shortest Ca–C distance is 2.88 Å and Ca–Ca 3.86 Å.", "Formation energy: −2.339 eV per atom, from fcc Ca (space group Fm-3m), graphite (space group P6_3/mmc) and O₂ molecules.", "Magnetism: no moments survive from a start with parallel spins.", "Band gap (PBEsol): 4.14 eV, direct, at Γ. The valence bands are as high at a point near k = (0.4, 0, 0), to within 0.01 eV. Here k is in the reciprocal axes of the conventional cell."]}, "run_times": {"this_calculation": ["PBEsol single point, 2 runs (20 atoms): 6 s (180 k-points) and 20 s (54 k-points, spin-polarised) on 4 vCPUs.", "PBEsol relaxation (20 atoms, 54 k-points, 6 steps): 19 s on 4 vCPUs (AMD EPYC).", "PBEsol single point with band energies, 2 runs (20 atoms, 54 k-points): 4 s (bands at 11 k-points) and 11 s (bands at 72 k-points) on 4 vCPUs (AMD EPYC).", "Together these used 4.0 vCPU-minutes."]}}